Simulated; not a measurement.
{"formula": "ZrO2", "space_group": "Pca2_1", "property": "point defect", "of": {"defect": "Ba on Zr's site"}, "method": {"name": "HSE06 supercell at one k-point, with the atoms relaxed from where r²SCAN left them after a search in PBEsol, and corrected for its size, with r²SCAN's changes of energy in a larger supercell of 192 atoms", "program": "VASP 6.6.1, with our DFT code for the band gap and the permittivities, and pydefect 0.10.1 for the correction", "known_error": "This sort of defect wasn't checked systematically, but donors' levels deeper than 0.1 eV were 0.3 eV from measured ones on average, and anion vacancies' 0.5 eV; those tests had no larger supercell and no relaxation in the hybrid. This method failed a later check on impurities of many sorts, though it would have passed without the cases in Ge. It missed 11 of 52 measured levels, and we allowed at most a fifth. With each missed one put at a band edge, it was off by 17% of the gap on average, and a guess of mid-gap by 24%. That leaves out 54 more, which it hadn't settled or hadn't been run for. Of the 33 in hosts other than Ge it missed 2, and was off by 9%, against that guess's 24%."}, "notes": ["Charges from +4 to −2 were calculated, in a supercell of 96 atoms whose images lie 10.6 Å apart. There, at one mean-value k-point, away from Γ, VASP relaxed 78 defect structures with PBEsol, and then, with r²SCAN, the best at each charge that the defect held. A relaxation stops, often at its first step in the second functional, once it is predicted to gain under 4 meV more in the first or 8 meV in the second, and that gain is counted. One that runs out of steps may have up to 50 meV left. The size correction (after Kumagai and Oba) uses a static permittivity of 22 to 28 by axis.", "This Ba has no valence electron left to give once the defect's charge is −2, so at 0 and +4 the further holes are on the host's atoms. Only the nearest neighbours are listed, so longer bonds may be left out.", "The remaining notes are on the crystal's structure and ground state.", "The gap in r²SCAN is typically 20 to 30% too narrow, by our tests."], "caution": "Some of these results are doubtful; see the notes after them.", "values": {"host_band_gap_eV": 5.51, "stable_charges": null, "transition_levels": [{"charges": "+4/0", "above_valence_band_eV": null, "below_conduction_band_eV": null}, {"charges": "0/-2", "above_valence_band_eV": 1.62, "below_conduction_band_eV": 3.88}]}, "structure": {"cell": {"a": 5.287, "b": 5.073, "c": 5.098}, "sites": [["Zr", "4a", 0.0306, 0.2336, 0], ["O", "4a", 0.1342, 0.4323, 0.3582], ["O", "4a", 0.2294, 0.9637, 0.7512]], "relaxed_in": "r²SCAN", "starting_structure": "a calculated one from the Materials Project"}, "ground_state": {"method": "r²SCAN", "program": "our DFT code", "energy_above_hull_meV_per_atom": 17, "magnetic_order": "none"}, "notes_on_the_results": {"notes": ["VASP then relaxed the perfect cell and eight of the defect's structures in HSE06, on the same lattice. The perfect cell's atoms moved by up to 0.02 Å, which gained 0.04 eV, and the defect's structures were given the same moves beforehand. The valence-band top is the perfect cell's highest level, moved by r²SCAN's step from its k-point to the true top. The gap of 5.51 eV is HSE06's by our DFT code on r²SCAN's structure, plus the 0.01 eV by which relaxing widened it at the cell's k-point.", "The study in r²SCAN has these doubts. At a charge of +1, but for the move of the valence-band top to HSE06's, holes are bound hardly more deeply than in the perfect crystal, if at all, and may lie on the host. So that charge isn't counted. The closed shell at a charge of +2 came out unstable beside a stable open one, from whose structure it wasn't started. So a lower form or spin of it may have been missed, and its energy and levels aren't settled. Whether a charge more positive than 0 is stable isn't known, since that turns on an energy that this method can't give. The hybrid started only from its structures, so a level beside a charge of +2 and +1 isn't settled here either.", "With r²SCAN, VASP also relaxed the states that are stable or nearly so in a larger supercell, of 192 atoms whose images lie 14.4 Å apart, and corrected them likewise. That changed their energies by +0.12 eV at +4, +0.07 eV at +3, +0.10 eV at +2, −0.05 eV at +1, −0.04 eV at 0, −0.05 eV at −1 and −0.14 eV at −2. HSE06 wasn't run in that cell, and its energies at those charges are given the same changes.", "As the Fermi level rises through the gap, the defect's charge seems to go from +4 to 0, then −2. (+4/0) isn't settled, and came out 0.96 eV above the valence-band top and 4.54 eV below the conduction-band bottom. It takes more than one electron at once (negative U), and there the charge +3 lies 0.94 eV higher, +2 lies 0.60 eV higher and +1 lies 0.08 eV higher. (0/−2) lies 1.62 eV above the valence-band top and 3.88 eV below the conduction-band bottom. It takes more than one electron at once (negative U), and there the charge −1 lies 0.25 eV higher.", "Counting from the valence-band top, the study from r²SCAN's energies, in HSE06's gap of 5.50 eV on r²SCAN's structure, has (+4/+1) at 0.79 eV; (+1/0) at 0.98 eV; (0/−2) at 1.53 eV. Not all of that study's levels are settled.", "At a charge of −2, it has 7 O at 2.34 to 2.58 Å, where Zr had 7 O at 2.04 to 2.29 Å. At a charge of 0, it has 8 O at 2.47 to 2.85 Å, where Zr had 7 O at 2.04 to 2.29 Å, and lies 0.4 Å off the site, and one O atom has moved 1.1 Å away from the defect's site, and two O have formed a bond of 1.46 Å. At a charge of +4, it has 8 O at 2.48 to 2.81 Å, where Zr had 7 O at 2.04 to 2.29 Å, and lies 0.4 Å off the site, and one O atom has moved 1.8 Å off its site, and two O have formed a bond of 1.45 Å.", "At a charge of +2 it can rearrange, but the best such structure that was found misses being stable by 0.60 eV where it comes nearest: it has 8 O at 2.52 to 2.75 Å, where Zr had 7 O at 2.04 to 2.29 Å, and lies 0.7 Å off the site, and one O atom has moved 1.3 Å away from the defect's site, and two O have formed a bond of 1.44 Å.", "The defect's own relaxation in HSE06 gained 0.09 eV at +4, 0.06 eV at +3, 0.07 eV at +2, 0.04 eV at +1, 0.04 eV at 0, 0.02 eV at −1 and 0.01 eV at −2.", "The following capture's numbers are only for information, and aren't settled, since one of its two states isn't counted as stable. At a charge of 0 the defect can capture an electron from the conduction-band bottom, which frees 3.63 eV. Its luminescence isn't settled, since with the atoms held the charge of −1 didn't stay on the defect, so these numbers are only for information. The atoms then move, by 6.5 amu^½ Å in mass-weighted distance, and give 3.51 eV to phonons, so the emission peaks at 0.12 eV. Of that relaxation, 0.19 eV is the correction for the cell's size, mostly for the ions' polarisation beyond it. The motion and its forces are only those within the cell. By the forces that set off that motion, the phonons' mean energy is 59 meV, and so the Huang–Rhys factor is 59. That makes the band 1.07 eV wide at half its height in the cold, and 1.19 eV at 300 K. The two states' parabolas cross 0.00 eV up, which is the classical barrier to capture without light. Any error in HSE06's gap passes into these energies. This capture is at the level (0/−1), 1.87 eV above the valence-band top and 3.63 eV below the conduction-band bottom. That isn't among the levels above, since the state at a charge of −1 misses being stable by 0.25 eV where it comes nearest. In that state, with one unpaired electron and 85% of the atoms' spin on two O, it has 7 O at 2.37 to 2.60 Å, where Zr had 7 O at 2.04 to 2.29 Å.", "HSE06 often makes so wide a gap too narrow, by a few tenths of an eV or, in the widest, by over 2 eV, so levels may lie further from one edge or both than is given, and one just inside the true gap may be missed.", "This defect has no settled list of stable charges in r²SCAN, HSE06 or DD-RSH-CAM, so the functionals aren't compared on those, or on whether it has donor or acceptor levels. The one level that can be compared is (0/−2): r²SCAN, HSE06 and DD-RSH-CAM put it 28%, 29% and 35% of the way up their gaps, and differ by 7% of the gap. Levels that aren't settled in HSE06 or DD-RSH-CAM are left out of this comparison, and the functionals may differ more on those. These results aren't independent: each hybrid starts from r²SCAN's structures and spins and tries no other charge, and r²SCAN takes HSE06's band edges.", "Across a series of dopants on Zr's site in this crystal, r²SCAN, HSE06 and DD-RSH-CAM agree on the trend of the levels that all three give as values. Among 12 dopants, 24 pairs of those levels have the same charges and lie at least 5% of the gap apart in some functional, and all three put 24 of these pairs in the same order. That leaves out any level that one of them doesn't settle, on which they may agree less. On whether a dopant can turn positive, negative, both or neither anywhere in the gap, they agree for 9 of the 10 whose stable charges all three give.", "The remaining notes are on the crystal's structure and ground state.", "The crystal lies 17 meV per atom above another structure of this formula, a measured one (COD 2300296) in space group P2_1/c."]}, "run_times": {"this_property": ["Our DFT code, r²SCAN single point (12 atoms, 72 k-points): 4 s on 4 vCPUs (AMD EPYC).", "Our DFT code, HSE06 single point with band energies (12 atoms, 36 k-points, bands at 8 k-points): 55 s on 16 vCPUs (Intel Xeon).", "Our DFT code, r²SCAN single point with band energies (12 atoms, 128 k-points, bands at 4 k-points): 6 s on 4 vCPUs (AMD EPYC).", "Our DFT code, r²SCAN DFPT Γ-point phonons, permittivity and Born charges with their ground state (12 atoms, 72 k-points, further k-points of its own for the field's response): 13 s on 16 vCPUs (AMD EPYC).", "pydefect, finite-size charge corrections, 87 runs: 2 to 7 s each on 4 vCPUs, summing to 3.5 min.", "Its runs, timed or not, include those on the perfect crystal, and the semilocal search for the defect's structures."]}}